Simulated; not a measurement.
{"formula": "C32H20B2F20P2", "space_group": "P-1", "property": "electric field gradients and quadrupole couplings", "method": {"name": "r²SCAN+rVV10", "program": "dft", "known_error": "In our tests on 74 crystals, 83 quadrupole couplings of various elements lay typically 10% from the measured ones, and within 25% four times in five, though small ones can be far off."}, "notes": ["The gradients are for atoms at rest. Vzz is the tensor's principal value of largest size. A coupling is the size of eQVzz/h, for the isotope's tabulated quadrupole moment Q (Stone, IAEA, INDC(NDS)-0833, 2021). A site's number counts its element's sites in the structure's order.", "Our tests had no ²H. Where water or a CH₃, NH₃ or NH₄ group turns, a measured coupling is an average, and can be far smaller.", "The remaining notes are on the crystal's structure and ground state.", "In a crystal of molecules, the gap in r²SCAN+rVV10 was typically 35 to 45% narrower than by G₀W₀ in our tests."], "caution": "Some of these results are doubtful; see the notes after them.", "values": {"sites": {"C1": {"Vzz_1e21_V_per_m2": 4.25, "asymmetry": 0.6}, "C2": {"Vzz_1e21_V_per_m2": 4.36, "asymmetry": 0.38}, "C3": {"Vzz_1e21_V_per_m2": 4.44, "asymmetry": 0.54}, "C4": {"Vzz_1e21_V_per_m2": 2.09, "asymmetry": 0.83}, "C5": {"Vzz_1e21_V_per_m2": 1.95, "asymmetry": 0.87}, "C6": {"Vzz_1e21_V_per_m2": 4.37, "asymmetry": 0.4}, "C7": {"Vzz_1e21_V_per_m2": 1.1, "asymmetry": 0.13}, "C8": {"Vzz_1e21_V_per_m2": 1.45, "asymmetry": 0.57}, "C9": {"Vzz_1e21_V_per_m2": 4.12, "asymmetry": 0.62}, "C10": {"Vzz_1e21_V_per_m2": 4.26, "asymmetry": 0.49}, "C11": {"Vzz_1e21_V_per_m2": 4.15, "asymmetry": 0.53}, "C12": {"Vzz_1e21_V_per_m2": 1.42, "asymmetry": 0.55}, "C13": {"Vzz_1e21_V_per_m2": 4.25, "asymmetry": 0.59}, "C14": {"Vzz_1e21_V_per_m2": 4.31, "asymmetry": 0.41}, "C15": {"Vzz_1e21_V_per_m2": 4.3, "asymmetry": 0.39}, "C16": {"Vzz_1e21_V_per_m2": 1.07, "asymmetry": 0.27}, "H1": {"Vzz_1e21_V_per_m2": 2.81, "asymmetry": 0.04, "isotope": "2H", "quadrupole_coupling_size_MHz": 0.194, "highest_NQR_line_MHz": 0.148}, "H2": {"Vzz_1e21_V_per_m2": 2.83, "asymmetry": 0.02, "isotope": "2H", "quadrupole_coupling_size_MHz": 0.195, "highest_NQR_line_MHz": 0.148}, "H3": {"Vzz_1e21_V_per_m2": 2.84, "asymmetry": 0.02, "isotope": "2H", "quadrupole_coupling_size_MHz": 0.196, "highest_NQR_line_MHz": 0.148}, "H4": {"Vzz_1e21_V_per_m2": 2.84, "asymmetry": 0.04, "isotope": "2H", "quadrupole_coupling_size_MHz": 0.196, "highest_NQR_line_MHz": 0.149}, "H5": {"Vzz_1e21_V_per_m2": 2.83, "asymmetry": 0.03, "isotope": "2H", "quadrupole_coupling_size_MHz": 0.195, "highest_NQR_line_MHz": 0.148}, "H6": {"Vzz_1e21_V_per_m2": 2.79, "asymmetry": 0.02, "isotope": "2H", "quadrupole_coupling_size_MHz": 0.193, "highest_NQR_line_MHz": 0.146}, "H7": {"Vzz_1e21_V_per_m2": 2.79, "asymmetry": 0.02, "isotope": "2H", "quadrupole_coupling_size_MHz": 0.192, "highest_NQR_line_MHz": 0.145}, "H8": {"Vzz_1e21_V_per_m2": 2.82, "asymmetry": 0.04, "isotope": "2H", "quadrupole_coupling_size_MHz": 0.195, "highest_NQR_line_MHz": 0.148}, "H9": {"Vzz_1e21_V_per_m2": 2.83, "asymmetry": 0.03, "isotope": "2H", "quadrupole_coupling_size_MHz": 0.196, "highest_NQR_line_MHz": 0.149}, "H10": {"Vzz_1e21_V_per_m2": 2.82, "asymmetry": 0.03, "isotope": "2H", "quadrupole_coupling_size_MHz": 0.195, "highest_NQR_line_MHz": 0.148}, "B": {"Vzz_1e21_V_per_m2": 0.82, "asymmetry": 0.79, "Vzz_axis": "at 90° to its shortest bond (to C)", "isotope": "11B", "quadrupole_coupling_size_MHz": 0.805, "highest_NQR_line_MHz": 0.443}, "P": {"Vzz_1e21_V_per_m2": -3.34, "asymmetry": 0.93}, "F1": {"Vzz_1e21_V_per_m2": 29.0, "asymmetry": 0.13}, "F2": {"Vzz_1e21_V_per_m2": 27.8, "asymmetry": 0.09}, "F3": {"Vzz_1e21_V_per_m2": 28.0, "asymmetry": 0.13}, "F4": {"Vzz_1e21_V_per_m2": 28.9, "asymmetry": 0.13}, "F5": {"Vzz_1e21_V_per_m2": 28.0, "asymmetry": 0.16}, "F6": {"Vzz_1e21_V_per_m2": 29.0, "asymmetry": 0.14}, "F7": {"Vzz_1e21_V_per_m2": 28.9, "asymmetry": 0.15}, "F8": {"Vzz_1e21_V_per_m2": 29.0, "asymmetry": 0.13}, "F9": {"Vzz_1e21_V_per_m2": 28.0, "asymmetry": 0.13}, "F10": {"Vzz_1e21_V_per_m2": 29.1, "asymmetry": 0.11}}}, "structure": {"cell": {"a": 9.456, "b": 9.448, "c": 10.242, "alpha": 67.7, "beta": 84.52, "gamma": 67}, "sites": [["C", "2i", 0.0448, 0.387, 0.2908], ["C", "2i", 0.0747, 0.49, 0.1628], ["C", "2i", 0.1252, 0.9824, 0.7776], ["C", "2i", 0.1367, 0.2199, 0.3572], ["C", "2i", 0.1538, 0.0828, 0.6463], ["C", "2i", 0.1812, 0.9621, 0.9061], ["C", "2i", 0.2167, 0.6561, 0.3449], ["C", "2i", 0.2344, 0.8076, 0.3506], ["C", "2i", 0.2442, 0.1657, 0.6559], ["C", "2i", 0.2084, 0.4292, 0.0991], ["C", "2i", 0.2713, 0.0464, 0.9089], ["C", "2i", 0.2721, 0.699, 0.6461], ["C", "2i", 0.2732, 0.168, 0.2922], ["C", "2i", 0.3023, 0.1498, 0.7823], ["C", "2i", 0.3101, 0.2672, 0.1659], ["C", "2i", 0.4242, 0.7171, 0.6538], ["H", "2i", 0.0967, 0.6775, 0.3284], ["H", "2i", 0.1943, 0.9127, 0.2512], ["H", "2i", 0.2149, 0.6896, 0.7442], ["H", "2i", 0.264, 0.5473, 0.4412], ["H", "2i", 0.279, 0.6269, 0.2572], ["H", "2i", 0.2944, 0.5843, 0.6309], ["H", "2i", 0.3558, 0.7807, 0.3674], ["H", "2i", 0.4083, 0.8341, 0.6617], ["H", "2i", 0.4905, 0.7082, 0.5623], ["H", "2i", 0.4932, 0.6166, 0.7476], ["B", "2i", 0.0904, 0.0976, 0.498], ["P", "2i", 0.1378, 0.8663, 0.498], ["F", "2i", -0.0216, 0.648, 0.1027], ["F", "2i", 0.0377, 0.896, 0.7849], ["F", "2i", 0.0773, 0.5399, 0.6456], ["F", "2i", 0.1482, 0.8633, 0.0272], ["F", "2i", 0.2815, 0.2687, 0.5395], ["F", "2i", 0.2419, 0.5265, 0.9778], ["F", "2i", 0.3256, 0.0287, 1.0315], ["F", "2i", 0.3868, 0.2345, 0.7824], ["F", "2i", 0.3822, 0.016, 0.3562], ["F", "2i", 0.4435, 0.211, 0.1095]], "relaxed_in": "r²SCAN+rVV10", "starting_structure": "a measured one from the Crystallography Open Database"}, "ground_state": {"method": "r²SCAN+rVV10", "program": "dft", "energy_above_hull_meV_per_atom": 445, "magnetic_order": "none"}, "notes_on_the_results": {"notes": ["By Löwdin's projections, B's p orbital along the axis of Vzz holds 0.80 electrons, and the two across it 0.82 each on average. These counts move charge from anions to cations, so they compare only between sites with like neighbours, and to about 0.03 electron. In our tests an imbalance of under 0.2 electron followed the gradient poorly.", "Where the asymmetry is near 1, Vzz's sign and axis say little.", "The remaining notes are on the crystal's structure and ground state.", "The crystal's relaxation moved far from the starting structure.", "Its volume ends 7% smaller than in the measured structure from which it began. The calculation leaves out thermal and zero-point expansion."]}, "run_times": {"this_property": ["r²SCAN+rVV10 single point with electric field gradients (76 atoms, 60 k-points): 41 s on 16 vCPUs (Intel Xeon).", "r²SCAN+rVV10 single point (76 atoms, 60 k-points): 1.7 min on 16 vCPUs (Intel Xeon).", "Together these used 38 vCPU-minutes."]}}